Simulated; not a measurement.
{"film": "amorphous In–Ga–Zn oxide (In:Ga:Zn = 2:3:1)", "defect": "one H in an oxygen vacancy", "method": "Plane-wave PAW DFT in VASP 6.6.1, with the potentials In_d, Ga_d_GW, Zn, O and H, at 450 eV, in a periodic amorphous cell of about 72 metal atoms, made self-consistent at the one k-point (¼, ¼, ¼). Each run begins with a rough one in PBEsol, which in a charged cell gives a BRMIX warning, as it starts from neutral atoms. Every run is a single point at a structure that r²SCAN relaxed in our DFT code, in a cell that a learned potential had quenched. A defect's structure is a minimum from a search about one site. It needn't be the lowest there, nor its charge the stable one. The cell has one defect for about 100 O, and a uniform background cancels any charge. Its O are matched to the perfect film's by the least movement, which also names any vacant site, and a distance from the defect is from the nearest of that site and its H. r²SCAN and LAK are meta-GGAs, and HSE06 is a screened hybrid. A shift is a core electron's binding energy, as XPS sees it, less its element's mean in the perfect cell. An initial-state shift has no hole, and is that of the depth of r²SCAN's 1s level, for the metals too. A shift with the hole comes from the cost in total energy of taking an electron from one atom's O 1s, In 3d, Ga 2p or Zn 2p shell and out of the cell, while the valence electrons relax, without spin, and the atoms and the other core electrons are held. That cost less the 1s level's depth is set against its mean over eight O, or two atoms of that metal, drawn at random from the perfect cell, and the difference is added to the initial-state shift. A defect's cell is aligned with the perfect one on the levels of the half of the atoms that lie furthest from the defect. The atoms described are any hydroxyl's O, the nearest metal to any H on metal and, where electrons are trapped, the nearby metal or pair of metals whose spheres gain most s electrons in r²SCAN. Beside an H, those must also match the metals that hold the electrons in our DFT code. If that leaves no O or no metal, the most changed one is added, which is that within 4 Å whose 1s level the defect moves most, up or down. In, Ga and Zn count as bonded to O within 2.65, 2.35 and 2.5 Å, and to H within 2.45, 2.2 and 2.25, and H to O within 1.3.", "film's_making": "The film is modelled by 8 cubic, periodic and stoichiometric cells of 174 atoms, with no surface and no hydrogen of their own. A learned potential cooled each from a melt, at 10 K/ps from 1,900 to 700 K, at no pressure. r²SCAN relaxed the cells to zero pressure, though a cube keeps a shear stress of about 1 GPa, and aged them: it put a vacancy (neutral, and +2) or a proton at each O, or a hydride beside each metal atom, relaxed, undid that and relaxed again, and kept any form that was over 0.04 eV lower with no O–O or metal–metal bond. A wider search can still find lower ones. A sputtered or ALD film isn't made so, and its structure may differ.", "known_errors": "An initial-state shift can have the wrong sign beside a defect: in our first 450 or so defects, r²SCAN's hole added 0.4 to 1.0 eV at a hydroxyl, and took 0.3 to 1.0 eV from a metal with trapped electrons, 0.2 ± 0.1 from a hydride's metal and 0.1 ± 0.2 from an O beside a vacancy. Beside a charged defect that was alone, with no free carriers, the shifts would be roughly 0.2 eV higher for each positive charge and lower for each negative one, which can be 100% of them, and that isn't added. The few drawn atoms leave the zero of the shifts with a hole unsure by about 0.04 eV, or 8% of a shift of 0.5 eV. In five defects' cells, a cutoff of 600 eV or four k-points moved r²SCAN's shifts by at most 0.01 eV, or 2% of their mean size. Between gases, such shifts were within about 5% of those of PySCF with all electrons, though each metal had only two or three gases. No larger cell was tried, and no second code has repeated a film.", "lab_check": "Against hydroxyls' measured O 1s shifts in eight crystalline hydroxides and oxyhydroxides, r²SCAN's were 14% (0.16 eV) off on average, mostly too small, which passes our bar of 25%. LAK's and HSE06's were 12% off. In amorphous InGaZnO₄, ZnGa₂O₄ and ZnAl₂O₄, seven separations of O 1s from a metal's line, less the same in that metal's own oxide, were 92% (0.23 eV) off in r²SCAN, which misses that bar, though the sources themselves scatter by 0.1 to 0.3 eV. The shifts of metal–metal bonds in GaSe and InSe had the right sign and were 33% too small, but are too few for a test. No shift at a vacancy or a hydride was checked.", "series": "XPS shifts: single H atoms in oxygen vacancies in amorphous In–Ga–Zn oxide (In:Ga:Zn = 2:3:1)", "cell": {"name": "cell 6, site 116", "atoms_with_no_defect": "In24 Ga36 Zn12 O102", "side_Å": 13.13, "film's_density_g/cm³": 5.81}, "charge": "+1", "hydrogen_is": "H on metal", "metals_about_the_vacant_site_in_the_perfect_film": "Ga2Zn", "atoms_within_4_Å_of_the_defect_or_described_below,_by_their_numbers_in_this_cell,_xyz_in_Å": "the vacant site: -0.55 -0.63 -0.52; H 173: 0.00 0.00 0.00; Ga 52: 1.10 -0.77 -0.89; Ga 43: -1.37 -2.12 -0.33; O 154: -0.26 -1.77 -1.79; Zn 63: -0.84 1.84 0.08; O 95: 0.16 1.77 1.78; O 77: -2.99 -1.28 -0.05; O 98: 2.57 0.10 0.74; O 167: -0.51 -2.75 1.16; O 90: -0.46 2.23 -1.89; O 102: 2.09 0.15 -2.11; In 18: 1.44 0.32 2.60; O 87: -2.61 1.41 0.95; O 126: 2.09 -2.31 -0.28; O 127: -0.46 -0.44 3.17; Zn 67: -1.46 1.05 2.71; Zn 62: 1.55 1.97 -2.12; Ga 30: 1.33 -2.86 1.35; Zn 71: -0.68 -1.78 -3.80; O 157: 2.08 2.78 -0.36; O 166: -2.30 -3.64 -0.80; Ga 48: -3.93 0.05 0.80; O 118: 1.97 -1.77 2.65; O 156: -3.39 -1.72 -2.76; Ga 41: -3.90 -2.56 -1.22; Ga 55: 3.49 1.71 0.64; O 137: -0.55 3.94 0.41", "about_this_form": ["The film doesn't go back once this defect is undone, so its changes include a lasting rearrangement."], "atoms": [{"line": "O 1s of atom 137", "is": "the most changed O within 4 Å", "neighbours_(and_how_many_O_each_metal_has)": "Ga at 1.94 Å (5 O), In at 2.14 Å (6 O), Zn at 2.14 Å (4 O), In at 2.17 Å (6 O)", "from_the_defect_Å": 4.0, "in_the_perfect_film": "Ga at 1.93 Å (5 O), In at 2.08 Å (6 O), In at 2.12 Å (6 O)", "moved_from_there_Å": 0.1, "initial-state_shift_in_r²SCAN_eV": 0.1, "of_which_the_change_from_the_perfect_film_eV": 0.56, "shift_with_the_hole_eV": {"r²SCAN": -0.06, "LAK": -0.1, "HSE06": -0.08}}, {"line": "Ga 2p of atom 52", "is": "the nearest metal to an H on metal", "neighbours": "O at 1.82, 1.91 and 1.92 Å; H at 1.61 Å; nearest metal Ga at 2.87 Å", "from_the_defect_Å": 1.62, "in_the_perfect_film": "O at 1.82, 1.83, 1.84 and 1.97 Å; nearest metal In at 2.95 Å", "moved_from_there_Å": 0.8, "initial-state_shift_in_r²SCAN_eV": 0.43, "of_which_the_change_from_the_perfect_film_eV": 0.03, "shift_with_the_hole_eV": {"r²SCAN": 0.23, "LAK": 0.25, "HSE06": 0.23}}], "other_atoms_within_4_Å": {"columns": "the atom (and its neighbours), its distance from the defect in Å, its initial-state shift in r²SCAN, and the change in that from the perfect film, in eV", "rows": ["Ga 43 (4 O) 1.71 0.05 0.01", "O 154 (Ga2Zn, was In2Ga) 1.74 0.08 0.25", "Zn 63 (4 O and 1 H, was 4 O) 2.03 0.49 0.41", "O 95 (In2Zn2) 2.51 -0.40 -0.12", "O 77 (Ga3) 2.57 0.16 -0.14", "O 98 (In2Ga) 2.67 0.15 0.54", "O 167 (InGa2) 2.71 0.29 -0.23", "O 90 (InGaZn2) 2.96 0.96 0.45", "O 102 (Ga2Zn) 2.97 0.44 -0.14", "In 18 (5 O) 2.99 0.10 0.19", "O 87 (GaZn3) 3.12 0.59 -0.01", "O 126 (In2Ga2) 3.12 0.99 0.23", "O 127 (In2Zn) 3.23 -0.33 0.06", "Zn 67 (4 O) 3.26 0.03 0.05", "Zn 62 (4 O) 3.28 0.22 0.14", "Ga 30 (4 O) 3.43 0.26 -0.05", "Zn 71 (4 O) 3.48 -0.14 -0.35", "O 157 (In2GaZn) 3.49 -0.17 0.13", "O 166 (InGa2) 3.50 -0.17 0.06", "Ga 48 (4 O) 3.69 0.15 0.05", "O 118 (InGaZn, was In2GaZn) 3.75 0.09 -0.17", "O 156 (GaZn2) 3.79 -0.79 -0.31", "Ga 41 (5 O) 3.93 -0.50 -0.03", "Ga 55 (5 O) 3.93 -0.22 0.20"]}, "initial-state_shifts_in_r²SCAN_of_the_cell's_101_O": {"mean_change_from_the_perfect_film_of_the_15_within_4_Å_eV": 0.08, "greatest_eV": {"here": 1.21, "at_the_same_sites_in_the_perfect_film": 1.09}, "number_over_+0.8_eV": {"here": 3, "at_the_same_sites_in_the_perfect_film": 1}}, "rough_addition_to_the_shifts_beside_the_defect_if_it_were_alone,_with_no_background_or_free_carriers,_as_a_point_charge_in_the_film's_calculated_static_permittivity_eV": 0.2, "mean_seconds_for_one_hole_on_16_vCPUs,_with_the_last_two_starting_from_r²SCAN's_orbitals": {"the start in PBEsol": 315, "r²SCAN": 432, "LAK": 426, "HSE06": 3141}, "run_times": ["r²SCAN ground state, with core levels and field gradients, in VASP, 2 runs (174 atoms): 623 to 727 s each on 16 vCPUs (AMD EPYC, Intel Xeon).", "single points with a core hole in r²SCAN, then LAK, then HSE06, in VASP, 2 runs (174 atoms): 4,111 to 4,522 s each on 16 vCPUs (AMD EPYC, Intel Xeon).", "LAK ground state, with core levels and field gradients, in VASP (174 atoms): 1,041 s on 16 vCPUs (AMD EPYC).", "HSE06 ground state, with core levels and field gradients, in VASP (174 atoms): 3,401 s on 16 vCPUs (AMD EPYC)."]}